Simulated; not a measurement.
{"fragment": "SiH2CH3", "formula": "SiCH5", "covered_by": "CH3*, 14 in the cell, or 10.3 a nm²", "face": "C54-TiSi₂(111)", "about": "Part of a network of reactions for the thermal atomic layer deposition of TiSi2 on itself. The slab was cut from the crystal at rev-vdW-DF2's lattice (a = 4.805, b = 8.267, c = 8.541 Å), and is 6.9 Å thick, with its lowest 42% of atoms held and Si outermost. In rev-vdW-DF2 it had the lowest surface energy of 26 endings of 9 low-index faces that aren't polar, each in its smallest cell, at chemical potentials midway between those of the film's equilibria with its two neighbouring solids. In rev-vdW-DF2's tests of this slab with Cl, CO and an adatom, a finer k-mesh than the energies' moved an energy of adsorption by up to 0.01 eV (1.1%), a wider cell (where the site was the same) by 0.006 eV (0.5%), and more held layers by 0.04 eV (3.5%), where the percentages are of those energies' mean size. The film is taken to be this form of the crystal, though it may grow in another, or be amorphous.", "method": "Plane-wave PAW DFT in our DFT code. rev-vdW-DF2 made the structures and vibrations, from starts that learned potentials proposed, and r²SCAN+rVV10, optB88-vdW and RPBE are single points on those structures. optB88-vdW is close kin to rev-vdW-DF2, so their agreement shows little. RPBE has no dispersion, so it binds large fragments too weakly, to the slab and to each other. A star marks what is adsorbed. Energies are electronic, with no zero-point energy unless they say so. PET-MAD ran with D3 dispersion. The slab is Ti24Si48, with its lowest 30 atoms held, in a cell of 1.36 nm² by 25 Å, with a dipole correction. Its k-mesh is 2×2 shifted for structures and 3×3 for energies, which are extrapolated from a Gaussian smearing of 0.2 eV. Each energy had a search for lower electronic states. rev-vdW-DF2's also tested for a magnet, and the other methods have spin only where it found one. In a bond or a structure the slab's atoms are marked (s) and the layer's (l), and z is from the slab's highest atom under the layer alone. Atoms count as bonded within 1.22 times the sum of their covalent radii plus 0.1 Å, and hollows of different stacking aren't told apart. Wavenumbers are with the slab held still, so by the reduced mass the stretch of a bond to one of its atoms is too low, by up to about half where that atom is much the lighter. The layer is held still too, so the stretch of a heavy atom's bond to one of its light atoms can be several times too low. The layer's copies are spectators, and whatever the equation names is added to them. Every structure has that same count, which stay whole on the slab but are arranged anew, and its energy is taken against the layer alone, as its own search arranged it, which needn't be the lowest way. What is added can squeeze the spectators into the rest of a small cell, which can cost more than on a wide face at this coverage. Only a metal atom that is added, bare or in a complex, may bond to spectators, and not if one of its ligands is their like. Any other bond to one counts as another species, and so as another step. Whether such a layer would form, or last at a process's temperature, isn't tested here.", "the_layer_alone_in_rev-vdW-DF2": {"copies_by_their_bonds": {"C to 1 Si": 9, "C to 1 Si and 1 Ti; H to 1 Ti": 3, "C to 1 Si and 1 Ti": 1, "C to 1 Si and 2 Ti; H to 1 Ti (×2)": 1}, "it_rebuilds_the_face": "It moves atoms of the slab by up to about 1.6 Å."}, "known_errors": ["Against 9 binding energies of H, O and small molecules on Ru, Rh and Ir, derived from measurements, the mean absolute error was 0.33 eV (29% of the mean size) in rev-vdW-DF2, 0.49 (43%) in r²SCAN+rVV10, 0.33 (29%) in optB88-vdW and 0.29 (25%) in RPBE. In rev-vdW-DF2, all of them were too strong. RPBE's error is mostly that of NH₃ and two alkanes, which it binds too weakly or not at all. In rev-vdW-DF2, 7 differences between them of over 0.2 eV (0.61 on average) were 25% off, and 100% had the right sign. So rev-vdW-DF2 missed our pass mark (0.2 eV and 25%, with differences under 50% off and 85% right in sign). Trends between faces are barely tested. No measured case had a halogen, a precursor or a large ligand, or was on Mo or a compound.", "That check is of clean faces. Among spectators only two values were checked, water's binding among O on Ru and CO's barrier to burning among O on Rh (with 0.44 of a layer, against the measured 0.5), and the mean absolute error was 0.18 eV (20% of the mean size) in rev-vdW-DF2, 0.33 (37%) in r²SCAN+rVV10, 0.18 (21%) in optB88-vdW and 0.27 (30%) in RPBE. These are too few for a pass.", "A lower arrangement may exist. A fragment that is no step's reactant has seldom had such a start.", "Of 161 random states and tops on covered faces, a search twice as long from another seed found one lower by over 0.1 eV for 29 (18%), by 1.12 eV at most, and only a higher one for 25. It found one for 1 of the 2 that had none.", "In 14 random cases with no spin in the narrower cells, VASP's r²SCAN+rVV10 gave the saddles' heights over their two ends within 0.008 eV of this program's on average (1.0% of their mean size), and 0.04 eV at worst."], "search": "The learned potential PET-MAD relaxed 124 starts, and then 64 changes to the lowest. Some were set aside, as two spectators came within bonding distance (53 starts); one of the slab's atoms left its site (21 starts); a spectator rose out of contact with the slab (4 starts); a spectator broke up (3 starts). Another learned potential relaxed the lowest again. DFT relaxed 3 of the proposed structures.", "reaction": "CH4(g) + SiH4(g) → SiH2CH3* + 1.5 H2(g)", "its_energy_eV": {"covered": {"rev-vdW-DF2": 0.77, "r²SCAN+rVV10": 0.76, "optB88-vdW": 0.72, "RPBE": 1.66, "range": "0.94 eV, 96% of their mean size (0.05 eV without RPBE)", "signs": "agree"}, "clean": {"rev-vdW-DF2": -0.29, "r²SCAN+rVV10": -0.3, "optB88-vdW": -0.25, "RPBE": 0.34}}, "rise_from_the_clean_face_eV": {"rev-vdW-DF2": 1.06, "r²SCAN+rVV10": 1.06, "optB88-vdW": 0.96, "RPBE": 1.32, "range": "0.36 eV, 33% of their mean size (0.10 eV without RPBE)", "signs": "agree"}, "in_rev-vdW-DF2": {"bonded": "Si to 1 Si", "bonded_on_the_clean_face": "Si to 1 Si and 1 Ti; H to 1 Ti", "bonds_to_the_slab_Å": {"Si5–Si(s)": [2.46]}, "own_bonds_Å": {"C1–H2": 1.1, "C1–H3": 1.1, "C1–H4": 1.1, "C1–Si5": 1.9, "Si5–H6": 1.5, "Si5–H7": 1.5}, "bader_charge_e": -0.1, "bader_charges_e": {"C1": -0.68, "H2": 0.01, "H3": -0.01, "H4": 0.01, "Si5": 1.88, "H6": -0.66, "H7": -0.66}, "work_function_eV": {"the_layer_alone": 3.66, "with_it": 3.84}, "wavenumbers_cm-1": "96 124 159 168 231 236 427 639 657 676 855 882 909 1221 1411 1415 2095 2103 2946 3011 3049", "to_the_nearest_spectators_Å": ["H3–H(l) 2.33", "H4–H(l) 2.58", "C1–H(l) 2.61"], "structure_Å": "C1 0.00 0.00 3.15; H2 -0.21 0.17 4.22; H3 1.06 -0.27 3.06; H4 -0.61 -0.85 2.82; Si5 -0.40 1.63 2.27; H6 -1.77 2.01 2.76; H7 0.53 2.62 2.92; Si(s) -0.41 1.94 -0.17; H(l) 2.76 -1.74 2.46; H(l) -2.08 -2.96 2.80; H(l) 0.88 -1.74 1.42"}, "notes_on_the_results": {"doubts": ["SiH2CH3*, with the layer, moves an atom of the slab by about 1.9 Å, so it doesn't simply lie on the face as that was cut."]}, "run_times": ["a search for a fragment's layers with the learned potential PET-MAD (168 atoms): 6,295 s on 16 vCPUs (AMD EPYC).", "anneals by molecular dynamics, and relaxations with a learned potential, and not DFT (128 atoms): 128 s on one shared H100.", "relaxations with a learned potential, and not DFT, 2 runs (128 to 135 atoms): 2 s each on one shared H100.", "rev-vdW-DF2 relaxation of a slab in our DFT code, 8 runs (128 to 135 atoms): 101 to 422 s each on 16 vCPUs (AMD EPYC, Intel Xeon).", "rev-vdW-DF2 single point on a slab in our DFT code, with a search for lower electronic states, 4 runs (128 to 135 atoms): 44 to 725 s each on 16 vCPUs (AMD EPYC, Intel Xeon).", "a search for a fragment's poses with the learned potential PET-MAD (79 atoms): 230 s on 16 vCPUs (AMD EPYC).", "a search for a fragment's poses among spectators with the learned potential PET-MAD (135 atoms): 1,642 s on 16 vCPUs (Intel Xeon).", "r²SCAN+rVV10 single point on a slab in our DFT code, with a search for lower electronic states, 2 runs (128 to 135 atoms): 109 to 187 s each on 16 vCPUs (AMD EPYC, Intel Xeon).", "optB88-vdW single point on a slab in our DFT code, with a search for lower electronic states, 2 runs (128 to 135 atoms): 80 to 129 s each on 16 vCPUs (Intel Xeon).", "RPBE single point on a slab in our DFT code, with a search for lower electronic states, 2 runs (128 to 135 atoms): 39 to 46 s each on 16 vCPUs (AMD EPYC, Intel Xeon).", "rev-vdW-DF2 force constants of an adsorbate by finite differences in our DFT code, 2 runs (135 atoms): 277 to 460 s each on 16 vCPUs (AMD EPYC)."]}